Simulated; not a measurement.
{"formula": "NbO2", "space_group": "I4_1/a", "property": "a dopant's or impurity's charge states, levels and formation energy", "of": {"defect": "Se on O's site", "site": ["O", "16f", 0.1251, 0.0129, 0.2573]}, "series": ["Guests on O's site in NbO2 (I4_1/a)", "Se on O's site in different crystals"], "results": {"r²SCAN": {"method": {"name": "r²SCAN supercell at one k-point, searched from several starting structures in PBEsol, corrected for its size, and set against HSE06's band edges, with the energies of the states that are stable or nearly so from a larger supercell of 192 atoms at four k-points", "program": "VASP 6.6.1 for the supercells and the alignment of the band edges, and our DFT code for the host's permittivities, gap in HSE06 and competing phases, with our own scripts for the search, the relaxations and the size correction", "known_error": "As it's run here, against 16 measured levels of s and p elements on a site (12 in Si or Ge), this method was 0.09 eV off on average, or 7% of the gap (34% at worst), where guessing mid-gap is 31% off. That passed our mark. It gave no value for 2 more. The tests of the method as it's run here weren't blind: the calculation, and our rules for which values count, were refined after results on those cases had been seen, though nothing was fitted to them. Formation energies were checked only for 8 interstitial 3d metals in Si, and were 0.43 eV (16%) from measured ones on average, and mostly too low.", "formation_energies": "They are VASP's, all lowered by 0.22 eV, which is our DFT code's difference from it on single points at a charge of +2, each with its own elements. That is because VASP's PAW files here are lighter. At a charge of 0 the shifted energy still lies about 0.12 eV below our DFT code's."}, "values": {"host_band_gap_in_HSE06_eV": 1.5, "stable_charges": [0], "further_charges_may_be_stable": true, "transition_levels": [], "formation_energy_with_fermi_level_at_valence_band_top_eV": {"0": 3.02}, "formation_energy_with_fermi_level_in_mid_gap_eV": null, "growth_for_these_energies": {"favours_the_defect": "most", "chemical_potentials_from_elements_at_0_K_eV": {"Se": -0.86, "O": -3.52}, "in_equilibrium_with": ["solid Nb₅Se₈ (structure by analogy)", "solid Nb₁₂O₂₉ from the Materials Project"]}}, "bader_charges": {"method": "Bader's partition of r²SCAN's density in our DFT code, on VASP's structures and spins, in units of e. They are usually much smaller than formal charges.", "by_the_cell's_charge": {"+2": {"atom_that_it_replaces": -1.23, "nearest_neighbours": [{"element": "Nb", "count": 3, "mean_charge": 2.44, "in_the_perfect_crystal": 2.48}, {"element": "O", "count": 2, "mean_charge": -1.21, "in_the_perfect_crystal": -1.23}]}, "0": {"guest": -0.79, "atom_that_it_replaces": -1.23, "nearest_neighbours": [{"element": "Nb", "count": 3, "mean_charge": 2.43, "in_the_perfect_crystal": 2.48}, {"element": "O", "count": 4, "mean_charge": -1.23, "in_the_perfect_crystal": -1.23}]}}}, "second_code": {"method": "Our DFT code repeated the stable states in r²SCAN as single points on VASP's structures and spins, with its own PAW files and its own energies of the elements. It then searched each for a lower electronic state, with the spin free and the atoms held. The structures, the band edges, any change in a larger supercell and any hydrogen-like estimate are taken from the first calculation, so those aren't checked.", "search_by_charge": {"+2": "It found no state more than 0.05 eV lower.", "0": "It found no state more than 0.05 eV lower."}}}, "HSE06": {"method": {"name": "HSE06 supercell at one k-point, with the atoms relaxed from where r²SCAN left them after a search in PBEsol, and corrected for its size, with r²SCAN's changes of energy in a larger supercell of 192 atoms at four k-points", "program": "Our DFT code, after the semilocal runs in VASP 6.6.1, with our own scripts for the search, the relaxations and the size correction", "known_error": "As it's run here, against 18 measured levels of s and p elements on a site (13 in Si or Ge), this method was 0.08 eV off on average, or 9% of the gap (36% at worst), and mostly too high, where guessing mid-gap is 32% off. That passed our mark. The tests of the method as it's run here weren't blind: the calculation, and our rules for which values count, were refined after results on those cases had been seen, though nothing was fitted to them."}, "values": {"host_band_gap_eV": 1.5, "stable_charges": null, "transition_levels": [{"charges": "+2/0", "above_valence_band_eV": null, "below_conduction_band_eV": null}]}}, "DD-RSH-CAM": {"method": {"name": "DD-RSH-CAM supercell at one k-point, with the atoms relaxed from where r²SCAN left them after a search in PBEsol, and corrected for its size, with r²SCAN's changes of energy in a larger supercell of 192 atoms at four k-points", "program": "Our DFT code, after the semilocal runs in VASP 6.6.1, with our own scripts for the search, the relaxations and the size correction", "known_error": "As it's run here, against 16 measured levels of s and p elements on a site (13 in Si or Ge), this method was 0.10 eV off on average, or 10% of the gap (42% at worst), and mostly too high, where guessing mid-gap is 31% off. That passed our mark. It gave no value for 2 more. The tests of the method as it's run here weren't blind: the calculation, and our rules for which values count, were refined after results on those cases had been seen, though nothing was fitted to them."}, "values": {"host_band_gap_eV": 1.53, "stable_charges": null, "transition_levels": [{"charges": "+2/0", "above_valence_band_eV": null, "below_conduction_band_eV": null}]}}}, "explaining_quantities": {"about": "These are for the first supercell, and the charges that came out stable, except those whose energy is only an estimate. Each functional relaxes from the last one's structure, and stops once it's predicted to gain under 8 meV more (16 in r²SCAN, after its first step), so distances may be a few hundredths of an Å off its own minimum, or still the last one's. One k-point can split bonds that should be equal, by as much as 6% for a soft centre in a narrow gap, and so a splitting of that size doesn't show a real distortion. A guest's move off its site may be false too. Orbitals are Kohn–Sham ones at the supercell's one k-point, which misses the band edges, and count from that functional's own valence-band top with no correction for the cell's charge, so they aren't transition levels. The nearest atoms needn't all be bonded.", "host_band_edges_on_r²SCAN's_structure_with_the_mean_potentials_aligned": {"r²SCAN": {"valence_band_top_eV": 0.0, "conduction_band_bottom_eV": 0.7}, "HSE06": {"valence_band_top_eV": -0.5, "conduction_band_bottom_eV": 1.0}}, "host_static_permittivity_in_r²SCAN_principal_values": [21.6, 35.6, 35.6], "r²SCAN": {"moments_and_shares": "within VASP's atomic spheres", "nearest_atoms_of_the_replaced_atom_Å": {"Nb": [2.02, 2.05, 2.06]}, "by_charge": {"+2": {"is_settled": false, "nearest_atoms_Å": {"Nb": [2.4, 2.44, 2.49], "O": [2.83, 2.9, 2.93, 2.95, 2.96, 2.98]}, "guest_off_its_site_Å": 0.13, "largest_move_of_a_host_atom_Å": 0.57, "the_cell's_moment_μB": 0, "highest_filled_orbital": {"eV": 0.21, "percent_on_the_guest": 0}, "lowest_empty_orbital": {"eV": 0.8, "percent_on_the_guest": 0}}, "0": {"nearest_atoms_Å": {"Nb": [2.41, 2.44, 2.48], "O": [2.85, 2.89, 2.92, 2.93, 2.97, 2.99, 2.99, 3.0]}, "guest_off_its_site_Å": 0.11, "largest_move_of_a_host_atom_Å": 0.57, "the_cell's_moment_μB": 0, "highest_filled_orbital": {"eV": 0.13, "percent_on_the_guest": 0}, "lowest_empty_orbital": {"eV": 0.74, "percent_on_the_guest": 0}}}}, "HSE06": {"moments_and_shares": "Hirshfeld's and Voronoi's, in our DFT code", "nearest_atoms_of_the_replaced_atom_Å": {"Nb": [2.01, 2.04, 2.06]}, "by_charge": {"+2": {"is_settled": false, "nearest_atoms_Å": {"Nb": [2.4, 2.43, 2.48], "O": [2.85, 2.86, 2.92, 2.96, 2.97, 3.0, 3.0, 3.0]}, "guest_off_its_site_Å": 0.12, "largest_move_of_a_host_atom_Å": 0.58, "the_cell's_moment_μB": 0, "highest_filled_orbital": {"eV": 0.27, "percent_on_the_guest": 1}, "lowest_empty_orbital": {"eV": 1.59, "percent_on_the_guest": 1}}, "0": {"is_settled": false, "nearest_atoms_Å": {"Nb": [2.41, 2.42, 2.49], "O": [2.85, 2.86, 2.93, 2.96, 2.97, 2.98, 3.0]}, "guest_off_its_site_Å": 0.12, "largest_move_of_a_host_atom_Å": 0.57, "the_cell's_moment_μB": 0, "highest_filled_orbital": {"eV": 0.23, "percent_on_the_guest": 0}, "lowest_empty_orbital": {"eV": 1.55, "percent_on_the_guest": 1}}}}, "DD-RSH-CAM": {"moments_and_shares": "Hirshfeld's and Voronoi's, in our DFT code", "nearest_atoms_of_the_replaced_atom_Å": {"Nb": [2.01, 2.04, 2.06]}, "by_charge": {"+2": {"is_settled": false, "nearest_atoms_Å": {"Nb": [2.41, 2.43, 2.48], "O": [2.85, 2.87, 2.93, 2.96, 2.97, 3.0, 3.0]}, "guest_off_its_site_Å": 0.12, "largest_move_of_a_host_atom_Å": 0.58, "the_cell's_moment_μB": 0, "highest_filled_orbital": {"eV": 0.23, "percent_on_the_guest": 1}, "lowest_empty_orbital": {"eV": 1.63, "percent_on_the_guest": 1}}, "0": {"is_settled": false, "nearest_atoms_Å": {"Nb": [2.41, 2.43, 2.49], "O": [2.85, 2.87, 2.93, 2.96, 2.97, 2.98, 3.0]}, "guest_off_its_site_Å": 0.12, "largest_move_of_a_host_atom_Å": 0.57, "the_cell's_moment_μB": 0, "highest_filled_orbital": {"eV": 0.2, "percent_on_the_guest": 0}, "lowest_empty_orbital": {"eV": 1.57, "percent_on_the_guest": 0}}}}}, "structure": {"host": {"relaxed_in": "r²SCAN", "relaxed_by": "our DFT code", "origin_choice": 2, "cell": {"a": 13.726, "c": 5.99}, "sites": [["Nb", "16f", 0.114, 0.1244, 0.4736], ["Nb", "16f", 0.1251, 0.3845, 0.2206], ["O", "16f", 0.0127, 0.3742, 0.9898], ["O", "16f", 0.0259, 0.3757, 0.5032], ["O", "16f", 0.1251, 0.0129, 0.2573], ["O", "16f", 0.125, 0.0239, 0.7486]], "starting_structure": "a measured one from the Crystallography Open Database"}, "defect_in_r²SCAN": {"supercell_vectors_Å": [[-6.863, -6.863, -2.995], [-6.863, 6.863, -2.995], [0.0, 0.0, -11.981]], "the_16_nearest_atoms_from_the_guest_by_charge_Å": {"+2, not settled": [["Nb", -0.1, -2.39, -0.2], ["Nb", -0.31, 1.47, 1.92], ["Nb", 0.03, 1.99, -1.5], ["O", 1.76, 1.58, 1.55], ["O", -0.14, 2.88, 0.3], ["O", 1.26, -2.17, 1.51], ["O", 1.93, 1.64, -1.52], ["O", -1.98, 1.63, -1.48], ["O", -1.48, -2.11, 1.49], ["O", -0.14, 0.19, -2.99], ["O", 1.41, -2.16, -1.56], ["O", -1.67, -2.16, -1.41], ["O", -2.19, 1.52, 1.56], ["O", -0.14, -0.1, 3.1], ["O", 3.25, -0.57, -0.04], ["Nb", -0.16, -1.73, -2.86]], "0": [["Nb", -0.06, -2.4, -0.22], ["Nb", -0.29, 1.49, 1.91], ["Nb", 0.05, 1.99, -1.49], ["O", 1.79, 1.58, 1.55], ["O", -0.12, 2.88, 0.31], ["O", 1.28, -2.16, 1.48], ["O", -1.41, -2.11, 1.47], ["O", -1.96, 1.64, -1.51], ["O", -0.09, 0.2, -2.98], ["O", 1.96, 1.66, -1.53], ["O", 1.46, -2.13, -1.53], ["O", -1.63, -2.15, -1.45], ["O", -2.17, 1.55, 1.52], ["O", -0.11, -0.08, 3.1], ["O", 3.25, -0.57, -0.02], ["Nb", -0.1, -1.74, -2.86]]}}}, "notes": {"on all the methods": ["Charges from +2 to −2 were calculated, in a supercell of 96 atoms whose images lie 10.2 Å apart. There, at one mean-value k-point, away from Γ, VASP relaxed 126 defect structures with PBEsol, and then, with r²SCAN, the best at each charge that the defect held. A relaxation stops, often at its first step in the second functional, once it is predicted to gain under 4 meV more in the first or 8 meV in the second (16 after its first step), and that gain is counted. One that runs out of steps may have up to 50 meV left. The size correction (after Kumagai and Oba) uses a static permittivity of 22 to 36 by axis. Of the structures in PBEsol, 36 began from random distortions on the reported site, at charges of +2, +1 and 0, and three of these came to no usable end. Where PBEsol left other forms near the best there, the lowest few were relaxed in r²SCAN too. That stage found no clearly lower state that is counted. Since the first supercell's size can decide between close structures, one more of them, at a charge of +2, was relaxed in r²SCAN in a larger one too. No clearly lower state came of that. Each of three sites of O had its own search through the charges. The numbers here are for the site O3, on which the defect costs least in r²SCAN, to within 0.1 eV, in mid-gap. Of the four sites that O has, only three were calculated.", "No sure result came of the search for a distortion that traps a hole at a charge of 0, so a lower state at a charge of +1 may have been missed.", "The levels on the other sites are only for information, and are from r²SCAN's energies in the first supercell, counted from HSE06's valence-band top. On O4 it costs 0.08 eV more in mid-gap, and has (+2/0) at 0.84 eV. On O1 it costs 0.03 eV more in mid-gap, and has (+2/0) unsettled at 0.85 eV, though that isn't settled. On O1 the levels aren't settled, since the perfect crystal itself gains by the distortion that the defect sets off. So a lower state on another site may have been missed.", "An electron that might trap itself beside it wasn't sought.", "Only the nearest neighbours are listed, so longer bonds may be left out.", "An element's sites are numbered in the order in which the structure lists them.", "Every value leaves out spin–orbit coupling, which in r²SCAN hardly changes the host's gap.", "The host was relaxed with its symmetry kept. On a coarser k-mesh that both codes took, VASP's gap with the supercell's PAW files differs from our DFT code's in HSE06 by −0.031 eV (−2.1%).", "DD-RSH-CAM's share of exact exchange comes from the electronic permittivity in r²SCAN, and wasn't made self-consistent. Fitted to the screening in the random-phase approximation on r²SCAN's bands, its inverse range is 1.37 Å⁻¹.", "The search can still miss a lower structure. In 91 settled defects of a random sample, twelve further random starting structures at each charge that they held lowered the least energy at some Fermi level by over 0.1 eV in 11, in r²SCAN's first supercell. The median of those falls was 0.4 eV (17% of the gap), and the largest 1.9 eV. Counting unstable charges too, 27 of 424 states fell by over 0.1 eV. This record's values include no such further random structures.", "To scale any error here, 0.1 eV is 6.7% of this crystal's gap in HSE06. The tests and other runs of ours that the methods' notes cite mostly used earlier builds of the programs."], "on r²SCAN": ["Aligned by the mean electrostatic potential, HSE06's valence-band top lies 0.50 eV below r²SCAN's, and its conduction-band bottom 0.31 eV above r²SCAN's, whose gap is 0.70 eV with the supercell's settings. Unless it is said below, a deep level stays put while those edges move, so its depth changes by that edge's shift.", "With r²SCAN, VASP also relaxed the states that are stable or nearly so in a larger supercell, of 192 atoms whose images lie 13.2 Å apart, and corrected them likewise. That changed their energies by −0.05 eV at +2, +0.33 eV at +1 with the hole trapped and +0.25 eV at 0. In that cell they and the perfect crystal were last relaxed with four k-points in place of one, which by itself changed their energies by up to 0.04 eV, except that a state with a trapped or a widely spread carrier kept one, and takes that change from a state without it. The results include those changes, while the structures and the relaxation that follows a capture are the first cell's. Any other charge takes the change of the nearest one that was repeated without a trapped carrier. Counting from the valence-band top, the first cell alone gave (+2/0) at 0.81 eV. Not all of that is settled. A still larger cell might move (+2/0) by up to as much again, either way.", "At a charge of 0, it has 3 Nb at 2.41 to 2.48 Å and 4 O at 2.85 to 2.93 Å, where O had 3 Nb at 2.01 to 2.06 Å and 4 O at 2.73 to 3.08 Å. At a charge of +2, it has 3 Nb at 2.40 to 2.49 Å and 2 O at 2.83 to 2.90 Å, where O had 3 Nb at 2.01 to 2.06 Å and 2 O at 2.86 to 3.08 Å.", "The following capture's numbers are only for information, and aren't settled, since the energy of one of its two charges isn't. At a charge of +1 the defect can capture an electron from the conduction-band bottom, which frees 1.04 eV. The atoms then move, by 1.1 amu^½ Å in mass-weighted distance, and give 0.28 eV to phonons, so the emission peaks at 0.76 eV. Of that relaxation, 0.11 eV is the correction for the cell's size, mostly for the ions' polarisation beyond it. The motion and its forces are only those within the cell. By the forces that set off that motion, the phonons' mean energy is 58 meV, and so the Huang–Rhys factor is 4.8. That makes the band 0.30 eV wide at half its height in the cold, and 0.33 eV at 300 K. The two states' parabolas cross 0.51 eV up, which is the classical barrier to capture without light. Any error in HSE06's gap passes into these energies. This capture is at the level (+1/0), 0.46 eV above the valence-band top and 1.04 eV below the conduction-band bottom. That isn't among the levels above, since the state at a charge of +1 misses being stable by 0.49 eV where it comes nearest. In that state the hole traps itself. It is shared by two Nb that were already bonded, and hold 27% of its orbital each. Their bond lengthens from 2.59 to 2.66 Å. The first Nb's 6 bonds to O, of 1.97 to 2.22 Å, change by between −0.05 and +0.01 Å.", "At a charge of +2, but for the move of the valence-band top to HSE06's, holes are bound hardly more deeply than in the perfect crystal, if at all, and may lie on the host. So that charge isn't counted. Whether a charge more positive than 0 is stable isn't known, since that turns on an energy that this method can't give.", "These numbers aren't settled, and are only for information. With the Fermi level at the valence-band top, the formation energy came out at 1.11 eV at a charge of +2 and 2.56 eV at +1. Counted from the valence-band top, the runs put the level (+2/0) at 0.96 eV. In mid-gap the formation energy came out at 2.61 eV.", "O₂ is taken as no richer than at 1000 K and 1 bar, and all else is at 0 K.", "The supercell's shape and volume were held, and the strain around this Se reaches its images, so the formation energies may be too high or too low.", "The chemical potentials rest on energies at 0 K in r²SCAN, by our DFT code, of the elements, the host and any competing phases, each relaxed within its symmetry and searched for lower magnetic states in small cells. Those phases were picked from lists of known and predicted crystals by earlier calculations and learned potentials' estimates, so one may have been missed. Unmeasured cells that seem to be only the host with a little of the guest weren't counted.", "The potentials depend on a compound of which our lists have no measured structure. If it isn't really so stable, the defect would usually cost less.", "By these energies, which may misrank them, this crystal lies at least 3 meV per atom above another form of its formula. Competing phases that are at least four fifths that formula were raised by as much for that part of their atoms, or that difference would count many times over.", "Between the charges +2 and 0 this Se's Bader charge changes by only 0.03 e, so the carriers that make that difference probably lie mostly on the host's atoms."], "on HSE06": ["Our DFT code then relaxed the perfect cell and four of the defect's structures in HSE06, on the same lattice. The perfect cell's atoms moved by up to 0.03 Å, which gained 0.30 eV, and the defect's structures were given the same moves beforehand. The valence-band top and the gap of 1.50 eV are HSE06's by our DFT code for the crystal's own cell, whose atoms were relaxed likewise, but on a k-mesh and with its symmetry kept. That hardly changed the gap.", "The study in r²SCAN has these doubts. At a charge of +2, but for the move of the valence-band top to HSE06's, holes are bound hardly more deeply than in the perfect crystal, if at all, and may lie on the host. So that charge isn't counted. Whether a charge more positive than 0 is stable isn't known, since that turns on an energy that this method can't give. The hybrid started only from its structures, so a level beside a charge of +2 isn't settled here either.", "At each structure's end our DFT code searched for a lower electronic state, with the net spin free. The atoms were held in that search, so it can miss a state that is lower only once they have moved. For the states that count it found none more than 0.03 eV lower.", "With r²SCAN, VASP also relaxed the states that are stable or nearly so in a larger supercell, of 192 atoms whose images lie 13.2 Å apart, and corrected them likewise. That changed their energies by −0.05 eV at +2 and +0.25 eV at 0. In that cell they and the perfect crystal were last relaxed with four k-points in place of one, which by itself changed their energies by up to 0.04 eV, except that a state with a trapped or a widely spread carrier kept one, and takes that change from a state without it. HSE06 wasn't run in that cell, and its energies at those charges are given the same changes. A still larger cell might move a level by up to as much again, either way. Any other charge takes the change of the nearest one that was repeated without a trapped carrier. Where its own hole is spread and not trapped, that state takes the change of the one without it.", "As the Fermi level rises through the gap, the defect's charge seems to go from +2 to 0. (+2/0) isn't settled, and came out 1.01 eV above the valence-band top and 0.49 eV below the conduction-band bottom. It takes more than one electron at once, but there the charge +1 lies 0.07 eV higher, so near that a negative U isn't shown. No negative state was found to be stable in the gap.", "Counting from the valence-band top, the study from r²SCAN's energies, in the same gap, has (+2/0) at 0.96 eV. Not all of that study's levels are settled.", "At a charge of 0, it has 3 Nb at 2.41 to 2.49 Å and 3 O at 2.85 to 2.93 Å, where O had 3 Nb at 2.00 to 2.06 Å and 3 O at 2.79 to 3.05 Å. At a charge of +2, it has 3 Nb at 2.40 to 2.48 Å and 3 O at 2.85 to 2.92 Å, where O had 3 Nb at 2.00 to 2.06 Å and 3 O at 2.79 to 3.05 Å.", "The defect's own relaxation in HSE06 gained 0.80 eV at +2, 0.83 eV at +1 and 0.39 eV at 0.", "The following capture's numbers are only for information, and aren't settled, since one of its two states isn't counted as stable. At a charge of +1 the defect can capture an electron from the conduction-band bottom, which frees 0.57 eV. Its luminescence isn't settled, since with the atoms held the charge of 0 didn't stay on the defect, so these numbers are only for information. The atoms then move, by 1.8 amu^½ Å in mass-weighted distance, and give 0.73 eV to phonons, which is more than that, so it gives off no light. Of that relaxation, 0.03 eV is the correction for the cell's size, mostly for the ions' polarisation beyond it. The motion and its forces are only those within the cell. By the forces that set off that motion, the phonons' mean energy is 59 meV, and so the Huang–Rhys factor is 12. The two states' parabolas cross 0.01 eV up, which is the classical barrier to capture without light. Any error in HSE06's gap passes into these energies. This capture is at the level (+1/0), 0.93 eV above the valence-band top and 0.57 eV below the conduction-band bottom. That isn't among the levels above, since the state at a charge of +1 misses being stable by 0.07 eV where it comes nearest. In that state, with one unpaired electron and 74% of the atoms' spin on two Nb, it has 3 Nb at 2.40 to 2.48 Å and 3 O at 2.85 to 2.92 Å, where O had 3 Nb at 2.00 to 2.06 Å and 3 O at 2.79 to 3.05 Å."], "on DD-RSH-CAM": ["Our DFT code then relaxed the perfect cell and four of the defect's structures in DD-RSH-CAM, on the same lattice. The perfect cell's atoms moved by up to 0.04 Å, which gained 0.40 eV, and the defect's structures were given the same moves beforehand. The valence-band top and the gap of 1.53 eV are DD-RSH-CAM's by our DFT code for the crystal's own cell, whose atoms were relaxed likewise, but on a k-mesh and with its symmetry kept. That narrowed the gap by 0.02 eV. DD-RSH-CAM's share of exact exchange falls from 100% at short range to 10% at long range, which is the inverse of the crystal's electronic permittivity, and is half way between at 0.3 Å. Where a band edge is made of d levels whose shell isn't full, DD-RSH-CAM's gap can be far too wide: by 1 to 3 eV in the monoxides from MnO to NiO (Liu et al., 2020, J. Phys.: Condens. Matter 32, 015502). In our tests it is 0.7 eV too wide in TiO₂, whose shell is empty, and in LiCoO₂, whose cobalt has no moment, it is 6.5 eV where HSE06 gives 4.2.", "The study in r²SCAN has these doubts. At a charge of +2, but for the move of the valence-band top to HSE06's, holes are bound hardly more deeply than in the perfect crystal, if at all, and may lie on the host. So that charge isn't counted. Whether a charge more positive than 0 is stable isn't known, since that turns on an energy that this method can't give. The hybrid started only from its structures, so a level beside a charge of +2 isn't settled here either.", "At each structure's end our DFT code searched for a lower electronic state, with the net spin free. The atoms were held in that search, so it can miss a state that is lower only once they have moved. For the states that count it found none more than 0.03 eV lower.", "With r²SCAN, VASP also relaxed the states that are stable or nearly so in a larger supercell, of 192 atoms whose images lie 13.2 Å apart, and corrected them likewise. That changed their energies by −0.05 eV at +2 and +0.25 eV at 0. In that cell they and the perfect crystal were last relaxed with four k-points in place of one, which by itself changed their energies by up to 0.04 eV, except that a state with a trapped or a widely spread carrier kept one, and takes that change from a state without it. DD-RSH-CAM wasn't run in that cell, and its energies at those charges are given the same changes. A still larger cell might move a level by up to as much again, either way. Any other charge takes the change of the nearest one that was repeated without a trapped carrier. Where its own hole is spread and not trapped, that state takes the change of the one without it.", "As the Fermi level rises through the gap, the defect's charge seems to go from +2 to 0. (+2/0) isn't settled, and came out 1.04 eV above the valence-band top and 0.49 eV below the conduction-band bottom. It takes more than one electron at once, but there the charge +1 lies 0.08 eV higher, so near that a negative U isn't shown. No negative state was found to be stable in the gap.", "Counting from the valence-band top, the study from r²SCAN's energies, in HSE06's gap of 1.5 eV, has (+2/0) at 0.96 eV. That puts (+2/0) 0.54 eV below HSE06's conduction-band bottom. Not all of that study's levels are settled.", "At a charge of 0, it has 3 Nb at 2.41 to 2.49 Å and 3 O at 2.85 to 2.93 Å, where O had 3 Nb at 2.00 to 2.07 Å and 3 O at 2.79 to 3.04 Å. At a charge of +2, it has 3 Nb at 2.41 to 2.48 Å and 3 O at 2.85 to 2.93 Å, where O had 3 Nb at 2.00 to 2.07 Å and 3 O at 2.79 to 3.04 Å.", "The defect's own relaxation in DD-RSH-CAM gained 0.91 eV at +2, 0.91 eV at +1 and 0.47 eV at 0.", "The following capture's numbers are only for information, and aren't settled, since one of its two states isn't counted as stable. At a charge of +1 the defect can capture an electron from the conduction-band bottom, which frees 0.56 eV. Its luminescence isn't settled, since with the atoms held the charge of 0 didn't stay on the defect, so these numbers are only for information. The atoms then move, by 1.9 amu^½ Å in mass-weighted distance, and give 0.81 eV to phonons, which is more than that, so it gives off no light. Of that relaxation, 0.04 eV is the correction for the cell's size, mostly for the ions' polarisation beyond it. The motion and its forces are only those within the cell. By the forces that set off that motion, the phonons' mean energy is 49 meV, and so the Huang–Rhys factor is 16. The two states' parabolas cross 0.02 eV up, which is the classical barrier to capture without light. Any error in DD-RSH-CAM's gap passes into these energies. This capture is at the level (+1/0), 0.97 eV above the valence-band top and 0.56 eV below the conduction-band bottom. That isn't among the levels above, since the state at a charge of +1 misses being stable by 0.08 eV where it comes nearest. In that state, with one unpaired electron and 73% of the atoms' spin on two Nb, it has 3 Nb at 2.40 to 2.49 Å and 3 O at 2.86 to 2.93 Å, where O had 3 Nb at 2.00 to 2.07 Å and 3 O at 2.79 to 3.04 Å."]}, "run_times": ["HSE06 single point, with a search for lower states, in our DFT code (96 atoms): 24 s on one H100.", "HSE06 relaxation, with a search for lower states, in our DFT code (96 atoms): 22 s on one H200.", "HSE06 band edges of the host in our DFT code (48 atoms): 78 s on 16 vCPUs (AMD EPYC).", "HSE06 relaxation of the host's own cell in our DFT code (48 atoms): 531 s on 8 vCPUs (AMD EPYC).", "HSE06 band edges of the host in our DFT code (48 atoms): 174 s on 8 vCPUs (AMD EPYC).", "HSE06 relaxation, with a search for lower states, in our DFT code, 5 runs (96 atoms): 1,126 to 14,344 s each on 8 vCPUs (AMD EPYC, Intel Xeon).", "DD-RSH-CAM single point, with a search for lower states, in our DFT code, 2 runs (96 atoms): 746 to 1,135 s each on 8 vCPUs (AMD EPYC).", "DD-RSH-CAM relaxation, with a search for lower states, in our DFT code, 6 runs (96 atoms): 818 to 7,554 s each on 8 vCPUs (AMD EPYC, Intel Xeon).", "DD-RSH-CAM band edges of the host in our DFT code (48 atoms): 197 s on 16 vCPUs (AMD EPYC).", "DD-RSH-CAM relaxation of the host's own cell in our DFT code (48 atoms): 778 s on 8 vCPUs (AMD EPYC).", "DD-RSH-CAM band edges of the host in our DFT code (48 atoms): 281 s on 8 vCPUs (AMD EPYC).", "HSE06 single point, with a search for lower states, in our DFT code (96 atoms): 1,010 s on 8 vCPUs (Intel Xeon).", "HSE06 single point of a reference in our DFT code, 2 runs (2 to 3 atoms): 10 to 26 s each on 8 vCPUs (AMD EPYC).", "r²SCAN single point, with a search for lower states, in our DFT code, 3 runs (96 atoms): 168 to 373 s each on 8 vCPUs (AMD EPYC, Intel Xeon).", "r²SCAN single point of a reference in our DFT code, 2 runs (2 to 3 atoms): 4 to 9 s each on 8 vCPUs (AMD EPYC)."]}